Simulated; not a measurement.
{"formula": "Sc2RuGe2", "space_group": "P4/mbm", "property": "orbital make-up of the electronic states", "method": {"name": "r²SCAN, with Löwdin's projections of the states", "program": "our DFT code", "known_error": "In our tests on 61 crystals, our DFT code and VASP agreed within 0.05 eV on a centre and 1 point on a share nine times in ten, but another choice of orbitals often changes a share by 10 to 60% of itself, and typically moves a centre by 0.1 eV, or by 0.3 for an early metal's d and 0.7 for a metal's p."}, "notes": ["Our DFT code projects the states on free atoms' orbitals, made orthogonal by Löwdin's method, and our own script averages over energy, so counts and shares are approximate.", "A shell's centre is the mean energy of the middle 80% of its filled states, over all its element's atoms, and its marks are the means around their 10% and 90% points. Its count includes its share of the bonds, so a formally empty shell has one too.", "Energies are from the Fermi level, and states are counted down to −12 eV, or −17 for Sc 3d, Ge 4s and Ge 4p. A shell may have gaps between its marks, so its centre is a mean and needn't be a level. Weight in a distant band can pull a mark far out, and the centre too.", "Densities of states are of both spins, and are converged to about 5%, except beside narrow peaks and in dips. Those at the Fermi level are averaged over about 0.1 eV, so beside a steep edge they take in its tail.", "The rest of the states lies in shells that aren't named, such as most elements' outer s, or in no orbital, as between the atoms. Most metals' empty p shells aren't projected on, so their neighbours' counts and shares take in part of that weight.", "The d shell of Sc is wide enough to take in part of the neighbours' states, so its weight in the filled states and at the Fermi level can be too high."], "caution": "The crystal's structure or ground state is in some doubt; see the notes after the results.", "values": {"filled_shells": {"Sc 3d": {"electrons_per_atom": 1.9, "centre_eV": -2.13, "lower_mark_eV": -6.4, "upper_mark_eV": -0.4}, "Ru 4d": {"electrons_per_atom": 7.5, "centre_eV": -2.07, "lower_mark_eV": -4.0, "upper_mark_eV": -0.7}, "Ge 4s": {"electrons_per_atom": 1.3, "centre_eV": -9.25, "lower_mark_eV": -11.0, "upper_mark_eV": -5.9}, "Ge 4p": {"electrons_per_atom": 3.1, "centre_eV": -3.2, "lower_mark_eV": -6.0, "upper_mark_eV": -1.3}}, "states_at_the_fermi_level_per_eV_per_atom": 0.42, "mean_states_per_eV_per_atom_in_ranges_from_the_fermi_level": {"−1.5 to 0 eV": 0.65, "−0.3 to 0 eV": 0.47, "0 to 0.3 eV": 0.44, "0 to 1.5 eV": 0.51}, "shares_at_the_fermi_level_percent": {"Sc 3d": 46, "Ru 4d": 35, "Ge 4p": 10, "Ge 4s": 1, "the rest": 9}, "states_at_the_fermi_level_per_eV_per_atom_of_its_element": {"Sc 3d": 0.48, "Ru 4d": 0.73, "Ge 4s": 0.006, "Ge 4p": 0.1}}, "structure": {"cell": {"a": 6.567, "c": 3.997}, "sites": [["Sc", "4g", 0.1729, 0.6729, 0], ["Ru", "2b", 0, 0, 0.5], ["Ge", "4h", 0.3651, 0.8651, 0.5]], "relaxed_in": "r²SCAN", "starting_structure": "a calculated one from the Alexandria database"}, "ground_state": {"method": "r²SCAN", "program": "our DFT code", "energy_above_hull_meV_per_atom": 20, "magnetic_order": "none"}, "notes_on_the_results": {"notes": ["Within 1.5 eV of the Fermi level the density of states, per eV and atom and averaged over about 0.1 eV, is highest (1.25) at −1.35 eV. It stays above half of that from −2.18 to −1.07 eV, which reaches beyond those 1.5 eV. Within 1.5 eV of the Fermi level it is lowest (0.38) at +0.85 eV.", "The remaining notes are on the crystal's structure and ground state.", "Learned potentials relaxed some other structures of this formula and put them higher, and DFT didn't calculate them, so one may still be lower."]}, "run_times": {"this_property": ["Our DFT code, r²SCAN single point with density of states (10 atoms, 324 k-points, 1,700-point k-mesh for the density of states): 18 s on 16 vCPUs (AMD EPYC)."]}}